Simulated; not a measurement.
{"compound": "Mo2(C8H18N2)3", "formula": "C24H54Mo2N6", "g_per_mol": 618.6, "ligands_with_charges_guessed_from_their_bond_lengths": {"C8H18N2": "CC(C)[N-]CC[N-]C(C)C, bound by 2 N to 2 metal atoms"}, "crystal": "The start is a measured structure (at 183 K, Armstrong and Bonitatebus, 1999, Zeitschrift f\\\"ur Kristallographie - New Crystal Structures 214 241; COD 8101478). As it's used here, it's in C2/c and is made of molecules, with 2 C24H54Mo2N6 in a primitive cell.", "method": "Plane-wave PAW DFT in VASP 6.6.1, at 520 eV, without spin–orbit coupling. rev-vdW-DF2 relaxed the crystal, with its cell and in its starting symmetry unless a mode at Γ proved clearly unstable, and the free molecule. r²SCAN-D4, r²SCAN+rVV10 and, in all but the dearest crystals, PBE0-D4 are single points on those structures. The compound is taken to stay this crystal and to evaporate whole: melting, other crystal forms, the loss of a ligand and decomposition weren't calculated, so a value doesn't show that it can be sublimed. Each molecule is in a cube that keeps it over 9 Å from its images, with a dipole correction. The crystal's k-mesh is 2×2×1 for its energies, in a primitive cell of 9.4×9.4×20.2 Å, and repeats over at least 10.5 Å for its relaxation. PBE0's exact exchange is cut off at 7 Å in both phases. No larger or smaller molecule was tried in the vapour. Its vibrations weren't calculated, so it has no vapour pressure, and the crystal's stability is untested.", "known_errors": ["In a check against measurements, rev-vdW-DF2 met our marks for enthalpies and temperatures, but missed our mark for changes between like compounds. They're mostly halides, carbonyls, cyclopentadienyls and β-diketonates, with no amide or alkoxide. Some vibrations, single points and gases' shapes were redone after its first scores.", "On 69 measured crystals the enthalpy's mean error was 13% in rev-vdW-DF2, 13% in r²SCAN-D4, 19% in r²SCAN+rVV10 and 11% in PBE0-D4, with biases of +8%, +3%, +17% and +3%. Part of that is the measurements', as two of one compound differ by 13% on average, in the 39 that have several. In rev-vdW-DF2 the change between 92 like pairs was off by 14 kJ/mol (81% of its mean size), with the right sign in 40 of the 53 changes of 10 kJ/mol or more.", "On 29, the kelvins at which a measured pressure is reached were off by 8%, 12%, 8% and 12%, in that order of methods, and the pressures by a mean 1.0, 1.6, 1.0 and 1.7 powers of ten. For the 16 metal-organics, hypothetical packings included, log10 of the calculated pressure over the measured one averaged +1.2, +1.9, +0.1 and +2.4, and 9 M(acac)3's entropies of sublimation were 12 to 20% too high, which r²SCAN+rVV10's high enthalpies offset.", "Hypothetical packings were off by 24% in 25 enthalpies and 15% in 6 temperatures, in rev-vdW-DF2. The worst temperature, ZrBr4's, was off by -44%.", "A second DFT program, our DFT code, repeated 44 early crystals' static energies on the same structures. It differed by a mean 1.5% in r²SCAN+rVV10, but was always lower in rev-vdW-DF2: by 4 to 7% for compounds with carbon, and by up to 18% for halides.", "In small crystals, 680 eV (six tested) or finer grids (five) moved the static energies by 0.6% at most. Another 3 Å on the least vacuum and the mesh's least repeat (eleven) moved them by up to 0.3%, or 2% in SbI3. A larger cell for the vibrations moved six crystals' entropies by up to 1.6%, and their lowest optical modes by up to 7%, but in 39 whose first cell had forces of over 0.04 eV/Å it moved the entropy by up to 6%, and in 17 of those a low mode by 10 to 58%. ", "For a random 30 early molecules of over 35 atoms, a longer search of the gas's shapes, from another seed, gained at most 0.6 kJ/mol (0.3% of the static energy). "], "spin": {"net_unpaired_electrons": "0", "about": "No other spin of the crystal's own molecule was calculated."}, "sublimation": [{"change": "Mo2(C8H18N2)3, crystal → Mo2(C8H18N2)3, gas", "static_energy_kJ_per_mol": {"rev-vdW-DF2": 148.2, "r²SCAN-D4": 129.9, "r²SCAN+rVV10": 152.6, "PBE0-D4": 122.8, "range": "29.8 kJ/mol, 22% of their mean size"}, "enthalpy_at_298_K_kJ_per_mol_guessed_as_2RT_less": {"rev-vdW-DF2": 143.3, "r²SCAN-D4": 124.9, "r²SCAN+rVV10": 147.6, "PBE0-D4": 117.8, "range": "29.8 kJ/mol, 22% of their mean size"}}], "parts_of_the_first_static_energy_kJ_per_mol": {"parting_the_rigid_molecules_in_rev-vdW-DF2": 152.3, "their_relaxing_in_the_gas_in_rev-vdW-DF2": -4.1, "the_D4_term_of_r²SCAN-D4": 96.8, "the_D4_term_of_PBE0-D4": 146.5}, "in_rev-vdW-DF2": {"mean_bonds_Å": {"measured": {"Mo–N": 1.972, "Mo to Mo (bridged, and perhaps no bond)": 2.188}, "relaxed_crystal": {"Mo–N": 1.978, "Mo to Mo (bridged, and perhaps no bond)": 2.197}, "gas": {"Mo–N": 1.979, "Mo to Mo (bridged, and perhaps no bond)": 2.2}}, "crystal": {"density_g_per_cm3": 1.352, "short_contacts_between_molecules_Å": {"H···H": 2.2, "C···H": 2.99, "C···C": 3.66}, "space_group": "C2/c", "hall_symbol": "-C 2yc", "cell_Å_and_degrees": [9.385, 16.176, 20.235, 90.0, 98.453, 90.0], "fractional_sites": "Mo 0.5048 0.5809 0.3046; N 0.3489 0.6595 0.3160; N 0.2055 0.1175 0.3332; N 0.4654 0.4633 0.3219; C 0.3832 0.7880 0.3855; C 0.7258 0.1707 0.4168; C 0.3717 0.0270 0.4094; C 0.3161 0.1737 0.4439; C 0.7525 0.9218 0.3754; C 0.5071 0.3900 0.4320; C 0.7448 0.1992 0.2652; C 0.3139 0.1421 0.2923; C 0.4464 0.3945 0.2749; C 0.3572 0.6944 0.3839; C 0.2607 0.0972 0.4034; C 0.9110 0.9490 0.3858; H 0.4772 0.8035 0.3609; H 0.4036 0.8107 0.4374; H 0.2890 0.8217 0.3597; H 0.7127 0.1030 0.4175; H 0.6265 0.1975 0.3892; H 0.7369 0.1936 0.4686; H 0.3283 0.9736 0.3792; H 0.3987 0.0068 0.4619; H 0.4723 0.0467 0.3921; H 0.2324 0.2218 0.4397; H 0.4121 0.1999 0.4263; H 0.3468 0.1580 0.4971; H 0.6872 0.9637 0.3401; H 0.7090 0.9230 0.4231; H 0.7400 0.8583 0.3555; H 0.5122 0.3283 0.4093; H 0.4644 0.3817 0.4796; H 0.1178 0.9143 0.4430; H 0.6509 0.2211 0.2879; H 0.2920 0.7546 0.2441; H 0.3641 0.0874 0.2714; H 0.4023 0.1761 0.3233; H 0.4610 0.3350 0.3025; H 0.8356 0.8935 0.2464; H 0.4527 0.6656 0.4140; H 0.1665 0.0739 0.4254; H 0.9157 0.0098 0.4116"}, "gas": {"Mo2(C8H18N2)3": {"search": "The learned potential OrbMol-v2 relaxed 72 shaken starts, with any groups turned, and no other isomer tried. DFT relaxed the shape that it has in the crystal's start, and the potential's lowest. The first ended lower, by 11.5 kJ/mol.", "ligand_atoms_at_bonding_distance": "Mo has 3 N (×2)", "dipole_D": 0.02, "structure_Å": "Mo 0.140 -1.091 -0.023; Mo -0.140 1.091 0.023; N 1.673 -1.316 1.209; N 0.510 -1.399 -1.943; N -1.614 -1.726 0.640; N 0.739 1.564 1.732; N 0.805 1.643 -1.627; N -2.114 1.235 -0.012; C 3.768 -2.485 0.505; C 2.377 -3.389 2.431; C -0.846 -2.997 -3.307; C 1.649 -3.368 -2.996; C -1.803 -3.243 2.619; C -2.648 -3.989 0.340; C -0.461 2.824 3.527; C 1.622 3.799 2.445; C 2.650 3.330 -1.587; C 0.531 3.772 -2.921; C -3.307 2.570 -1.757; C -3.531 3.175 0.702; C 2.375 -0.303 1.990; C 0.634 -0.421 -3.019; C -2.795 -0.945 0.994; C 1.445 0.695 2.669; C 1.450 0.807 -2.634; C -3.109 0.167 0.001; C 2.362 -2.617 1.104; C 0.362 -2.800 -2.381; C -1.628 -3.128 1.099; C 0.392 2.899 2.254; C 1.140 3.078 -1.694; C -2.628 2.567 -0.381; H 3.728 -1.929 -0.445; H 4.205 -3.478 0.314; H 4.444 -1.949 1.190; H 1.355 -3.500 2.824; H 2.983 -2.873 3.193; H 2.809 -4.392 2.289; H -1.754 -2.581 -2.842; H -1.012 -4.067 -3.509; H -0.693 -2.493 -4.274; H 2.494 -3.246 -2.302; H 1.905 -2.862 -3.940; H 1.530 -4.441 -3.219; H -1.060 -2.618 3.137; H -1.676 -4.287 2.948; H -2.808 -2.915 2.930; H -3.682 -3.673 0.551; H -2.560 -5.046 0.639; H -2.482 -3.917 -0.745; H -1.335 2.174 3.362; H -0.817 3.826 3.817; H 0.117 2.417 4.371; H 2.200 3.865 1.511; H 2.287 3.414 3.234; H 1.315 4.815 2.740; H 3.059 2.823 -0.699; H 2.860 4.409 -1.504; H 3.181 2.953 -2.475; H -0.556 3.605 -2.959; H 0.969 3.394 -3.859; H 0.719 4.857 -2.884; H -2.638 2.131 -2.514; H -3.560 3.597 -2.065; H -4.241 1.986 -1.742; H -4.463 2.600 0.822; H -3.813 4.206 0.435; H -3.012 3.193 1.671; H 2.963 -0.788 2.793; H 3.096 0.265 1.361; H -0.364 -0.080 -3.372; H 1.141 -0.882 -3.889; H -3.685 -1.604 1.027; H -2.692 -0.491 2.004; H 0.734 0.129 3.309; H 2.073 1.305 3.347; H 1.605 1.390 -3.563; H 2.453 0.466 -2.296; H -4.097 0.578 0.284; H -3.226 -0.289 -1.006; H 1.764 -3.223 0.390; H 0.162 -3.389 -1.462; H -0.625 -3.539 0.859; H -0.235 3.380 1.474; H 0.672 3.544 -0.801; H -1.739 3.228 -0.461"}}}, "run_times": ["r²SCAN single point on a molecule, to choose its spin, in VASP (86 atoms): 78 s on 32 vCPUs (Intel Xeon).", "rev-vdW-DF2 relaxation of a crystal and its cell in VASP (172 atoms): 1,558 s on 16 vCPUs (AMD EPYC).", "single points on a crystal, up to r²SCAN+rVV10, in VASP (172 atoms): 1,508 s on 16 vCPUs (AMD EPYC).", "single points on a crystal, up to PBE0, in VASP (172 atoms): 6,104 s on 16 vCPUs (AMD EPYC).", "rev-vdW-DF2 single point on a molecule in its crystal's shape, in VASP (86 atoms): 189 s on 32 vCPUs (Intel Xeon).", "a search of a molecule's shapes, with the learned potential OrbMol-v2 (86 atoms): 885 s on 8 vCPUs (AMD EPYC).", "rev-vdW-DF2 relaxation of a molecule in VASP, 2 runs (86 atoms): 805 to 909 s each on 32 vCPUs (AMD EPYC).", "single points on a molecule, up to r²SCAN+rVV10, in VASP (86 atoms): 594 s on 32 vCPUs (AMD EPYC).", "single points on a molecule, up to PBE0, in VASP (86 atoms): 364 s on 32 vCPUs (AMD EPYC)."]}